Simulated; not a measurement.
{"series": "Fluorite oxides with 3 Ti on cation sites, in a cell of 32 formula units, stress-free", "what_changes": "the host", "about": "These values are gathered from the members' own records, and the series may have further members that aren't given here. A pair of members is compared in the methods that have both. The methods disagree on it if two put it in opposite orders, each by more than any stated margin, and it's otherwise too close to tell if one is within that margin. Signs are counted likewise. A percentage is null where the mean size is within the margin. Agreement between methods doesn't show that they're right.", "quantities": [{"quantity": "the monoclinic (P2₁/c) phase's energy over the polar phase's, in meV per formula unit", "methods_and_checks": ["DFT, from structures that the learned potential PET-MAD proposed. Each semilocal functional has its own relaxations, and any other method is a single point on those of r²SCAN+rVV10. The nearest checks against measurements follow, for r²SCAN+rVV10. The tetragonal phase's energy over the monoclinic's at 0 K, against the heats of that change in hot HfO2 and ZrO2: 28% too high on 2 values (mark 30%); the change is 98% off. This missed our marks. Whether the dopants with which one lab found a high remanent polarisation (Y, La, Sr, Ba, Nd, Sm and Er) favour polar over monoclinic HfO2, at 6.25%, more than those with a low one (Al, Ga, In, Mg, Co and Ni): 42 of 42 pairs go the right way. This met our marks. The order within either group wasn't tested. Which way HfO2's phases move with more Y, Sr, Ba, Mg or Ce, against experiment: 5 of 6 go the right way. This met our marks. The wrong one is Mg's."], "members": [{"member": "Hf0.5Zr0.5O2", "r²SCAN+rVV10": -41.7, "r²SCAN": -56.0, "PBEsol": -60.1, "LDA": -49.3, "HSE06": -65.8}, {"member": "HfO2", "r²SCAN+rVV10": -49.4, "r²SCAN": -65.1, "PBEsol": -66.1, "LDA": -55.9, "HSE06": -72.9}, {"member": "ZrO2", "r²SCAN+rVV10": -36.1, "r²SCAN": -49.5, "PBEsol": -55.8, "LDA": -44.5, "HSE06": -60.3}], "agreement": {"margin": 2.0, "all methods": {"on_each_member's_sign": {"agree": 3, "disagree": 0}, "on_each_pair's_order": {"agree": 3, "disagree": 0}}, "r²SCAN against r²SCAN+rVV10": {"on_each_member's_sign": {"agree": 3, "disagree": 0}, "on_each_pair's_order": {"agree": 3, "disagree": 0}, "mean_difference": -14.5, "mean_absolute_difference_as_percent_of_the_mean_size": 34.1, "mean_absolute_difference_in_changes_between_members_as_percent_of_their_mean_size": 17.3}, "PBEsol against r²SCAN+rVV10": {"on_each_member's_sign": {"agree": 3, "disagree": 0}, "on_each_pair's_order": {"agree": 3, "disagree": 0}, "mean_difference": -18.3, "mean_absolute_difference_as_percent_of_the_mean_size": 43.1, "mean_absolute_difference_in_changes_between_members_as_percent_of_their_mean_size": 22.6}, "LDA against r²SCAN+rVV10": {"on_each_member's_sign": {"agree": 3, "disagree": 0}, "on_each_pair's_order": {"agree": 3, "disagree": 0}, "mean_difference": -7.5, "mean_absolute_difference_as_percent_of_the_mean_size": 17.7, "mean_absolute_difference_in_changes_between_members_as_percent_of_their_mean_size": 14.3}, "HSE06 against r²SCAN+rVV10": {"on_each_member's_sign": {"agree": 3, "disagree": 0}, "on_each_pair's_order": {"agree": 3, "disagree": 0}, "mean_difference": -23.9, "mean_absolute_difference_as_percent_of_the_mean_size": 56.4, "mean_absolute_difference_in_changes_between_members_as_percent_of_their_mean_size": 5.3}}}, {"quantity": "the tetragonal (P4₂/nmc) phase's energy over the polar phase's, in meV per formula unit", "methods_and_checks": ["DFT, from structures that the learned potential PET-MAD proposed. Each semilocal functional has its own relaxations, and any other method is a single point on those of r²SCAN+rVV10. The nearest checks against measurements follow, for r²SCAN+rVV10. The tetragonal phase's energy over the monoclinic's at 0 K, against the heats of that change in hot HfO2 and ZrO2: 28% too high on 2 values (mark 30%); the change is 98% off. This missed our marks. Whether the dopants with which one lab found a high remanent polarisation (Y, La, Sr, Ba, Nd, Sm and Er) favour polar over monoclinic HfO2, at 6.25%, more than those with a low one (Al, Ga, In, Mg, Co and Ni): 42 of 42 pairs go the right way. This met our marks. The order within either group wasn't tested. Which way HfO2's phases move with more Y, Sr, Ba, Mg or Ce, against experiment: 5 of 6 go the right way. This met our marks. The wrong one is Mg's."], "members": [{"member": "Hf0.5Zr0.5O2", "r²SCAN+rVV10": 28.6, "r²SCAN": 26.2, "PBEsol": 26.4, "LDA": 26.2, "HSE06": 22.9}, {"member": "HfO2", "note": "Its own record lists a doubt. The cell that is listed as tetragonal is so only on average. It has distorted with the cell's own period, and only 69% of the Hf and Zr that could have eight bonds keep them. An undistorted tetragonal phase would lie higher.", "r²SCAN+rVV10": 45.7, "r²SCAN": 41.6, "PBEsol": 42.5, "LDA": 45.7, "HSE06": 33.7}, {"member": "ZrO2", "r²SCAN+rVV10": 8.7, "r²SCAN": 10.6, "PBEsol": 10.6, "LDA": 0.4, "HSE06": 11.1}], "agreement": {"margin": 2.0, "all methods": {"on_each_member's_sign": {"agree": 2, "disagree": 0, "too_close_to_tell": 1}, "on_each_pair's_order": {"agree": 3, "disagree": 0}}, "r²SCAN against r²SCAN+rVV10": {"on_each_member's_sign": {"agree": 3, "disagree": 0}, "on_each_pair's_order": {"agree": 3, "disagree": 0}, "mean_difference": -1.53, "mean_absolute_difference_as_percent_of_the_mean_size": 10.1, "mean_absolute_difference_in_changes_between_members_as_percent_of_their_mean_size": 16.2}, "PBEsol against r²SCAN+rVV10": {"on_each_member's_sign": {"agree": 3, "disagree": 0}, "on_each_pair's_order": {"agree": 3, "disagree": 0}, "mean_difference": -1.17, "mean_absolute_difference_as_percent_of_the_mean_size": 8.8, "mean_absolute_difference_in_changes_between_members_as_percent_of_their_mean_size": 13.8}, "LDA against r²SCAN+rVV10": {"on_each_member's_sign": {"agree": 2, "disagree": 0, "too_close_to_tell": 1}, "on_each_pair's_order": {"agree": 3, "disagree": 0}, "mean_difference": -3.57, "mean_absolute_difference_as_percent_of_the_mean_size": 12.9, "mean_absolute_difference_in_changes_between_members_as_percent_of_their_mean_size": 22.4}, "HSE06 against r²SCAN+rVV10": {"on_each_member's_sign": {"agree": 3, "disagree": 0}, "on_each_pair's_order": {"agree": 3, "disagree": 0}, "mean_difference": -5.1, "mean_absolute_difference_as_percent_of_the_mean_size": 24.2, "mean_absolute_difference_in_changes_between_members_as_percent_of_their_mean_size": 38.9}}}, {"quantity": "the polar phase's gap, in eV", "methods_and_checks": ["DFT, from structures that the learned potential PET-MAD proposed. Each semilocal functional has its own relaxations, and any other method is a single point on those of r²SCAN+rVV10. The gap counts a defect's level. The nearest checks against measurements follow. The HSE06 gap, against a film of Hf0.5Zr0.5O2: 6% too high on 1 value (mark 10%). This met our marks."], "members": [{"member": "Hf0.5Zr0.5O2", "r²SCAN+rVV10": 3.42, "r²SCAN": 3.46, "PBEsol": 3.03, "LDA": 3.01, "HSE06": 4.7}, {"member": "HfO2", "r²SCAN+rVV10": 3.36, "r²SCAN": 3.4, "PBEsol": 2.98, "LDA": 2.99, "HSE06": 4.65}, {"member": "ZrO2", "r²SCAN+rVV10": 3.45, "r²SCAN": 3.5, "PBEsol": 3.04, "LDA": 3.01, "HSE06": 4.72}], "agreement": {"margin": 0.03, "all methods": {"on_each_member's_sign": {"agree": 3, "disagree": 0}, "on_each_pair's_order": {"agree": 0, "disagree": 0, "too_close_to_tell": 3}}, "r²SCAN against r²SCAN+rVV10": {"on_each_member's_sign": {"agree": 3, "disagree": 0}, "on_each_pair's_order": {"agree": 2, "disagree": 0, "too_close_to_tell": 1}, "mean_difference": 0.0433, "mean_absolute_difference_as_percent_of_the_mean_size": 1.3, "mean_absolute_difference_in_changes_between_members_as_percent_of_their_mean_size": 11.1}, "PBEsol against r²SCAN+rVV10": {"on_each_member's_sign": {"agree": 3, "disagree": 0}, "on_each_pair's_order": {"agree": 2, "disagree": 0, "too_close_to_tell": 1}, "mean_difference": -0.393, "mean_absolute_difference_as_percent_of_the_mean_size": 11.5, "mean_absolute_difference_in_changes_between_members_as_percent_of_their_mean_size": 33.3}, "LDA against r²SCAN+rVV10": {"on_each_member's_sign": {"agree": 3, "disagree": 0}, "on_each_pair's_order": {"agree": 0, "disagree": 0, "too_close_to_tell": 3}, "mean_difference": -0.407, "mean_absolute_difference_as_percent_of_the_mean_size": 11.9, "mean_absolute_difference_in_changes_between_members_as_percent_of_their_mean_size": 77.8}, "HSE06 against r²SCAN+rVV10": {"on_each_member's_sign": {"agree": 3, "disagree": 0}, "on_each_pair's_order": {"agree": 2, "disagree": 0, "too_close_to_tell": 1}, "mean_difference": 1.28, "mean_absolute_difference_as_percent_of_the_mean_size": 37.5, "mean_absolute_difference_in_changes_between_members_as_percent_of_their_mean_size": 22.2}}}, {"quantity": "the barrier to uniform reversal by the tetragonal structure, in meV per formula unit", "methods_and_checks": ["DFT, from structures that the learned potential PET-MAD proposed. Each semilocal functional has its own relaxations, and any other method is a single point on those of r²SCAN+rVV10. A barrier is its top over the starting state, so it leaves out the larger climb from any lower structure on the way. Barriers have no measured values. The nearest checks against measurements follow, for r²SCAN+rVV10. The steepest slope of a uniform reversal's energy against its polarisation, on the route where it's least, against the coercive fields along c of (111) HfO2 films with Ce, Y or Zr: 7.7 times as large on 5 values (mark 50%). This missed our marks. Films switch by nuclei and moving walls."], "members": [{"member": "Hf0.5Zr0.5O2", "r²SCAN+rVV10": 54.1, "r²SCAN": 51.5, "PBEsol": 54.7, "LDA": 53.0, "HSE06": 48.1}, {"member": "HfO2", "r²SCAN+rVV10": 67.8, "r²SCAN": 62.7, "PBEsol": 64.1, "LDA": 69.6, "HSE06": 57.8}, {"member": "ZrO2", "r²SCAN+rVV10": 33.8, "r²SCAN": 32.7, "PBEsol": 34.1, "LDA": 34.4, "HSE06": 33.1}], "agreement": {"margin": 2.0, "all methods": {"on_each_member's_sign": {"agree": 3, "disagree": 0}, "on_each_pair's_order": {"agree": 3, "disagree": 0}}, "r²SCAN against r²SCAN+rVV10": {"on_each_member's_sign": {"agree": 3, "disagree": 0}, "on_each_pair's_order": {"agree": 3, "disagree": 0}, "mean_difference": -2.93, "mean_absolute_difference_as_percent_of_the_mean_size": 5.7, "mean_absolute_difference_in_changes_between_members_as_percent_of_their_mean_size": 11.8}, "PBEsol against r²SCAN+rVV10": {"on_each_member's_sign": {"agree": 3, "disagree": 0}, "on_each_pair's_order": {"agree": 3, "disagree": 0}, "mean_difference": -0.933, "mean_absolute_difference_as_percent_of_the_mean_size": 3.0, "mean_absolute_difference_in_changes_between_members_as_percent_of_their_mean_size": 12.6}, "LDA against r²SCAN+rVV10": {"on_each_member's_sign": {"agree": 3, "disagree": 0}, "on_each_pair's_order": {"agree": 3, "disagree": 0}, "mean_difference": 0.433, "mean_absolute_difference_as_percent_of_the_mean_size": 2.2, "mean_absolute_difference_in_changes_between_members_as_percent_of_their_mean_size": 8.5}, "HSE06 against r²SCAN+rVV10": {"on_each_member's_sign": {"agree": 3, "disagree": 0}, "on_each_pair's_order": {"agree": 3, "disagree": 0}, "mean_difference": -5.57, "mean_absolute_difference_as_percent_of_the_mean_size": 10.7, "mean_absolute_difference_in_changes_between_members_as_percent_of_their_mean_size": 27.4}}}, {"quantity": "the barrier to uniform reversal across the cation planes, in meV per formula unit", "methods_and_checks": ["DFT, from structures that the learned potential PET-MAD proposed. Each semilocal functional has its own relaxations, and any other method is a single point on those of r²SCAN+rVV10. A barrier is its top over the starting state, so it leaves out the larger climb from any lower structure on the way. Barriers have no measured values. The nearest checks against measurements follow, for r²SCAN+rVV10. The steepest slope of a uniform reversal's energy against its polarisation, on the route where it's least, against the coercive fields along c of (111) HfO2 films with Ce, Y or Zr: 7.7 times as large on 5 values (mark 50%). This missed our marks. Films switch by nuclei and moving walls."], "members": [{"member": "Hf0.5Zr0.5O2", "r²SCAN+rVV10": 130.4, "r²SCAN": 145.8, "PBEsol": 132.0, "LDA": 127.0, "HSE06": 162.5}, {"member": "HfO2", "r²SCAN+rVV10": 146.6, "r²SCAN": 161.2, "PBEsol": 147.0, "LDA": 142.8, "HSE06": 175.9}, {"member": "ZrO2", "r²SCAN+rVV10": 114.9, "r²SCAN": 130.8, "PBEsol": 117.5, "LDA": 111.3, "HSE06": 150.0}], "agreement": {"margin": 2.0, "all methods": {"on_each_member's_sign": {"agree": 3, "disagree": 0}, "on_each_pair's_order": {"agree": 3, "disagree": 0}}, "r²SCAN against r²SCAN+rVV10": {"on_each_member's_sign": {"agree": 3, "disagree": 0}, "on_each_pair's_order": {"agree": 3, "disagree": 0}, "mean_difference": 15.3, "mean_absolute_difference_as_percent_of_the_mean_size": 11.7, "mean_absolute_difference_in_changes_between_members_as_percent_of_their_mean_size": 4.1}, "PBEsol against r²SCAN+rVV10": {"on_each_member's_sign": {"agree": 3, "disagree": 0}, "on_each_pair's_order": {"agree": 3, "disagree": 0}, "mean_difference": 1.53, "mean_absolute_difference_as_percent_of_the_mean_size": 1.2, "mean_absolute_difference_in_changes_between_members_as_percent_of_their_mean_size": 6.9}, "LDA against r²SCAN+rVV10": {"on_each_member's_sign": {"agree": 3, "disagree": 0}, "on_each_pair's_order": {"agree": 3, "disagree": 0}, "mean_difference": -3.6, "mean_absolute_difference_as_percent_of_the_mean_size": 2.8, "mean_absolute_difference_in_changes_between_members_as_percent_of_their_mean_size": 1.3}, "HSE06 against r²SCAN+rVV10": {"on_each_member's_sign": {"agree": 3, "disagree": 0}, "on_each_pair's_order": {"agree": 3, "disagree": 0}, "mean_difference": 32.2, "mean_absolute_difference_as_percent_of_the_mean_size": 24.6, "mean_absolute_difference_in_changes_between_members_as_percent_of_their_mean_size": 18.3}}}, {"quantity": "the barrier on the lowest free path found, in meV per formula unit", "methods_and_checks": ["DFT, from structures that the learned potential PET-MAD proposed. Each semilocal functional has its own relaxations, and any other method is a single point on those of r²SCAN+rVV10. A barrier is its top over the starting state, so it leaves out the larger climb from any lower structure on the way. On a free path the rows of atoms needn't reverse in step, so its barrier depends on the cell's size. The main method is r²SCAN+rVV10. The other methods have only the saddle that is highest in the main one. Barriers have no measured values. The nearest checks against measurements follow, for r²SCAN+rVV10. The steepest slope of a uniform reversal's energy against its polarisation, on the route where it's least, against the coercive fields along c of (111) HfO2 films with Ce, Y or Zr: 7.7 times as large on 5 values (mark 50%). This missed our marks. Films switch by nuclei and moving walls."], "members": [{"member": "Hf0.5Zr0.5O2", "note": "Its own record lists a doubt. The free path's top lies at 1.23 eV a cell in PET-MAD and 1.04 in r²SCAN+rVV10, where an atom has moved 0.60 Å from the path. So the search is a poor guide here, and it wasn't tested that this saddle still joins the two states.", "r²SCAN": 29.4, "PBEsol": 32.8, "LDA": 35.0, "HSE06": 25.7}, {"member": "HfO2", "note": "Its own record lists a doubt. On the free path HSE06 has only a point at the r²SCAN+rVV10 top, and is much lower there. Its own top may lie elsewhere on that path and be higher. The free path's top lies at 0.94 eV a cell in PET-MAD and 1.73 in r²SCAN+rVV10, where an atom has moved 0.11 Å from the path. So the search is a poor guide here, and it wasn't tested that this saddle still joins the two states.", "r²SCAN+rVV10": 53.8, "r²SCAN": 29.9, "PBEsol": 54.3, "LDA": 52.5, "HSE06": 9.9}, {"member": "ZrO2", "r²SCAN": 16.6, "PBEsol": 20.6, "LDA": 21.6, "HSE06": 15.4}]}, {"quantity": "the polarisation that reverses by the tetragonal structure, in μC/cm²", "methods_and_checks": ["DFT, from structures that the learned potential PET-MAD proposed. Each semilocal functional has its own relaxations, and any other method is a single point on those of r²SCAN+rVV10. The nearest checks against measurements follow, for r²SCAN+rVV10. The polarisation by the tetragonal route, against spontaneous ones inferred from Y-doped HfO2 films: 12% off on 3 values (mark 20%). This met our marks. That polarisation, against √3 times the remanent one of (111) HfO2 films with Ce, Y or Zr: 2.1 times as large on 5 values (mark 20%); the changes are 46% off; 2 of 2 go the right way. This missed our marks. A remanent value counts only the part of a film that is polar and switches."], "members": [{"member": "Hf0.5Zr0.5O2", "r²SCAN+rVV10": 51.7, "r²SCAN": 47.8, "PBEsol": 52.6, "LDA": 56.9}, {"member": "HfO2", "r²SCAN+rVV10": 53.2, "r²SCAN": 49.4, "PBEsol": 53.7, "LDA": 57.6}, {"member": "ZrO2", "r²SCAN+rVV10": 49.9, "r²SCAN": 46.0, "PBEsol": 51.6, "LDA": 56.2}], "agreement": {"margin": 0.3, "all methods": {"on_each_member's_sign": {"agree": 3, "disagree": 0}, "on_each_pair's_order": {"agree": 3, "disagree": 0}}, "r²SCAN against r²SCAN+rVV10": {"on_each_member's_sign": {"agree": 3, "disagree": 0}, "on_each_pair's_order": {"agree": 3, "disagree": 0}, "mean_difference": -3.87, "mean_absolute_difference_as_percent_of_the_mean_size": 7.5, "mean_absolute_difference_in_changes_between_members_as_percent_of_their_mean_size": 3.0}, "PBEsol against r²SCAN+rVV10": {"on_each_member's_sign": {"agree": 3, "disagree": 0}, "on_each_pair's_order": {"agree": 3, "disagree": 0}, "mean_difference": 1.03, "mean_absolute_difference_as_percent_of_the_mean_size": 2.0, "mean_absolute_difference_in_changes_between_members_as_percent_of_their_mean_size": 36.4}, "LDA against r²SCAN+rVV10": {"on_each_member's_sign": {"agree": 3, "disagree": 0}, "on_each_pair's_order": {"agree": 3, "disagree": 0}, "mean_difference": 5.3, "mean_absolute_difference_as_percent_of_the_mean_size": 10.3, "mean_absolute_difference_in_changes_between_members_as_percent_of_their_mean_size": 57.6}}}, {"quantity": "the polarisation that reverses across the cation planes, in μC/cm²", "methods_and_checks": ["DFT, from structures that the learned potential PET-MAD proposed. Each semilocal functional has its own relaxations, and any other method is a single point on those of r²SCAN+rVV10. The nearest checks against measurements follow, for r²SCAN+rVV10. The polarisation by the tetragonal route, against spontaneous ones inferred from Y-doped HfO2 films: 12% off on 3 values (mark 20%). This met our marks. That polarisation, against √3 times the remanent one of (111) HfO2 films with Ce, Y or Zr: 2.1 times as large on 5 values (mark 20%); the changes are 46% off; 2 of 2 go the right way. This missed our marks. A remanent value counts only the part of a film that is polar and switches."], "members": [{"member": "Hf0.5Zr0.5O2", "r²SCAN+rVV10": 71.3, "r²SCAN": 74.9, "PBEsol": 70.7, "LDA": 68.1}, {"member": "HfO2", "r²SCAN+rVV10": 70.5, "r²SCAN": 73.8, "PBEsol": 70.0, "LDA": 68.1}, {"member": "ZrO2", "r²SCAN+rVV10": 72.3, "r²SCAN": 75.6, "PBEsol": 71.1, "LDA": 68.1}], "agreement": {"margin": 0.3, "all methods": {"on_each_member's_sign": {"agree": 3, "disagree": 0}, "on_each_pair's_order": {"agree": 0, "disagree": 0, "too_close_to_tell": 3}}, "r²SCAN against r²SCAN+rVV10": {"on_each_member's_sign": {"agree": 3, "disagree": 0}, "on_each_pair's_order": {"agree": 3, "disagree": 0}, "mean_difference": 3.4, "mean_absolute_difference_as_percent_of_the_mean_size": 4.8, "mean_absolute_difference_in_changes_between_members_as_percent_of_their_mean_size": 16.7}, "PBEsol against r²SCAN+rVV10": {"on_each_member's_sign": {"agree": 3, "disagree": 0}, "on_each_pair's_order": {"agree": 3, "disagree": 0}, "mean_difference": -0.767, "mean_absolute_difference_as_percent_of_the_mean_size": 1.1, "mean_absolute_difference_in_changes_between_members_as_percent_of_their_mean_size": 38.9}, "LDA against r²SCAN+rVV10": {"on_each_member's_sign": {"agree": 3, "disagree": 0}, "on_each_pair's_order": {"agree": 0, "disagree": 0, "too_close_to_tell": 3}, "mean_difference": -3.27, "mean_absolute_difference_as_percent_of_the_mean_size": 4.6, "mean_absolute_difference_in_changes_between_members_as_percent_of_their_mean_size": 100.0}}}]}